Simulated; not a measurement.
{"formula": "RhIrZn2", "space_group": "Cm", "property": "plasma frequency and Fermi velocity", "method": {"name": "r²SCAN", "program": "The DFT code and BoltzTraP2 26.3.1", "known_error": "In our tests on 28 metals, its plasma frequencies missed the measured ones by 13% in the median and were mostly too high, most of all in the magnets Fe and FeSn, at 1.7 and 2.6 times the measured."}, "notes": ["BoltzTraP2 interpolated the bands from 1009 irreducible k-points. The sums over the Fermi surface are at 300 K, without spin–orbit coupling. The plasma frequency is Drude's, unscreened. All electrons are taken to have one mean free path λ, which isn't calculated. Correlations that make electrons heavier are left out."], "structure": {"cell": {"a": 9.59, "b": 2.778, "c": 4.475, "beta": 113.09}, "sites": [["Rh", "2a", 0, 0, 0], ["Ir", "2a", 0.2659, 0, 0.5927], ["Zn", "2a", 0.5175, 0, 0.5057], ["Zn", "2a", 0.7493, 0, 0.0873]], "relaxed_in": "r²SCAN", "starting_structure": "a calculated one from the Alexandria database"}, "values": {"plasma_frequency_eV": 4.96, "rms_fermi_velocity_1e5_m_per_s": 6.56, "resistivity_times_mean_free_path_1e-16_ohm_m2": 14.2, "lowest_plasma_frequency_eV": 3.35, "highest_plasma_frequency_eV": 5.67, "resistivity_times_mean_free_path_along_best_axis_1e-16_ohm_m2": 11.2, "resistivity_times_mean_free_path_along_worst_axis_1e-16_ohm_m2": 25.4}, "ground_state": {"method": "r²SCAN", "program": "dft", "energy_above_hull_meV_per_atom": 43, "magnetic_order": "none"}, "notes_on_the_results": {"notes": ["The plasma frequency is 5.67 eV along b, 5.53 at 22° from [10−1] and 3.35 at 20° from [101], with a root mean square of 4.96. On their own k-mesh, these sums have 0.30 states per eV and atom at the Fermi level.", "The resistivity times λ is 11.2 × 10⁻¹⁶ Ω m² along b, 12.1 at 20° from [10−1] and 25.4 at 22° from [101], with a harmonic mean of 14.2."]}, "run_times": {"this_property": ["r²SCAN single point with band energies, 2 runs (4 atoms, 972 k-points): 20 s (bands at 348 k-points) and 23 s (bands at 320 k-points) on 4 vCPUs (AMD EPYC).", "r²SCAN single point with band energies (4 atoms, 972 k-points, bands at 1,009 k-points): 9 s on 16 vCPUs (AMD EPYC).", "BoltzTraP2, band interpolation and Boltzmann transport, 2 runs (4 atoms, 4 bands): 8 s (348 irreducible k-points) and 9 s (1,009 irreducible k-points) on 4 vCPUs (AMD EPYC).", "Together these used 6.4 vCPU-minutes."]}}